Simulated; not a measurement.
{"formula": "Sr2TiO4", "space_group": "I4/mmm", "property": "the cohesive energy, and the share of it that comes from correlation", "method": {"name": "AFQMC on cohesion, starting from the crystal as relaxed in r²SCAN", "program": "Our DFT code; VASP 6.6.1", "as_run": ["Our DFT code calculated the energy by auxiliary-field quantum Monte Carlo (AFQMC) for the structure that r²SCAN relaxed, in a supercell of 7 atoms at one k-point, with a basis made from PBEsol's orbitals. VASP carried it to the infinite crystal by the random-phase approximation (RPA) on Hartree–Fock orbitals."], "by_quantity": ["cohesive energy: AFQMC"], "in_general": "Auxiliary-field quantum Monte Carlo (AFQMC), without a constraint, in a supercell of up to 168 electrons, carried to the infinite crystal by Hartree–Fock and the random-phase approximation (RPA). It leaves out vibrations and spin–orbit coupling. Our DFT code does the random walk, with harder atomic datasets than a ground state's, at their own cutoff. VASP gives Hartree–Fock and the RPA. Our own scripts choose the supercells, extrapolate in the basis and the k-mesh, and add the parts.", "caveats": ["The error is judged from tests against measurements, the walk's noise and the supercell's shape."]}, "notes": ["Our DFT code calculated the energy by auxiliary-field quantum Monte Carlo (AFQMC) for the structure that r²SCAN relaxed, in a supercell of 7 atoms at one k-point, with a basis made from PBEsol's orbitals. VASP carried it to the infinite crystal by the random-phase approximation (RPA) on Hartree–Fock orbitals.", "The error is judged from tests against measurements, the walk's noise and the supercell's shape. Much of it cancels between two forms of one formula, whose corrections have differed by about 0.02 eV per atom in our runs. The walk had 143 orbitals, and was carried to a complete basis by walking with more for each electron in the same cell. The last part of that way is by a rule that we fitted on smaller crystals and free atoms. It adds 0.49 eV per atom to the crystal's energy, which the free atoms' calculated part largely cancels."], "caution": "Some of these results are doubtful; see the notes after them.", "values": {"cohesive_energy_by_AFQMC_in_eV_per_atom": 5.99, "correction_by_AFQMC_to_the_cohesive_energy_in_eV_per_atom": -0.16, "share_of_the_cohesive_energy_that_comes_from_correlation_in_%": 37}, "structure": {"cell": {"a": 3.889, "c": 12.586}, "sites": [["Sr", "4e", 0, 0, 0.3547], ["Ti", "2a", 0, 0, 0], ["O", "4c", 0, 0.5, 0], ["O", "4e", 0, 0, 0.1578]], "relaxed_in": "r²SCAN", "starting_structure": "a measured one from the Crystallography Open Database"}, "notes_on_the_results": {"notes": ["Cohesive energy by AFQMC: 5.99 ± 0.11 eV per atom, from free atoms that are calculated in the same way, without zero-point motion.", "r²SCAN itself gives 6.15 eV per atom, so the correction by AFQMC is −0.16 ± 0.11.", "That correction is under twice its error, so it doesn't quite settle whether the two methods disagree.", "On the same structure, Hartree–Fock gives 3.76 eV per atom, and with the RPA's correlation on its orbitals it gives 5.56. The walk adds 0.43 to that, since the RPA overstates the free atoms' correlation more than the crystal's. So correlation gives 37 ± 1% of the cohesive energy.", "In the walk of a free atom of Ti, our DFT code warned that another state lies near, and the error allows 0.3 eV for each such atom."], "on_the_method": {"uncertainty_of_the_calculation": {"cohesive energy": "0.11 eV per atom"}}}, "run_times": {"this_calculation": ["Our DFT code, PBEsol ground state (7 atoms, 32 k-points): 4 s on 4 vCPUs (Intel Xeon).", "Our DFT code, free-projection AFQMC energy with its PBEsol orbitals (7 atoms, 1 k-point, 44 correlated electrons, 143 orbitals, statistical error of 1.4 meV per atom): 5.4 min on 16 vCPUs (Intel Xeon).", "Our DFT code, free-projection AFQMC energy with its PBEsol orbitals (7 atoms, 1 k-point, 44 correlated electrons, 264 orbitals, statistical error of 1.4 meV per atom): 12 min on 32 vCPUs (Intel Xeon)."]}}